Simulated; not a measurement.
{"formula": "NaMn(SCN)3·3H2O", "space_group": "P-3", "property": "dielectric response", "method": {"name": "r²SCAN+rVV10 finite displacements for the vibrations and the Born charges, by forces and Berry phases, and HSE06 perturbation theory for the electronic permittivity, at 0 K, in its magnetic order", "program": "dft", "known_error": "In our tests of this method on magnetic insulators in which HSE06 gave a value, most of them with a U, the electronic permittivity was typically 5% from the measured one (12 crystals, whose mean errors reached 10%), and the static one typically 7% (15, many measured at room temperature, whose mean errors reached 21%), but no tested crystal was molecular or hydrogen-bonded or was made of layers or chains."}, "notes": ["Perturbation theory here doesn't take r²SCAN with spin, so the electronic permittivity is HSE06's, on the same structure.", "Harmonic stretches of bonds to H lie several per cent above the real ones.", "Any group that turns in the real crystal, and would add to the static permittivity, is held here in one orientation.", "The indices and the reflectance, at normal incidence, hold well below the gap and above the vibrations, and the polarisability is by Clausius and Mossotti's relation. A single permittivity is a mean over directions, and the single index and the reflectance follow from the mean electronic permittivity. The principal indices are listed lowest first, and the birefringence is their spread.", "Tensors have x along a and y in the plane of a and b, and a Born tensor is that of the atom at its site's listed position, with a row for each direction of the field. An element's sites are numbered in the structure's order.", "The listed frequencies are harmonic, at Γ and transverse, with each degenerate set given once. Stability away from Γ wasn't calculated.", "The remaining notes are on the crystal's structure and ground state.", "Without a U, the gap in r²SCAN+rVV10 of a compound with moments on an open d shell can be several times too narrow.", "r²SCAN+rVV10 can choose the wrong magnetic order, or give one to a crystal that really has none."], "structure": {"cell": {"a": 9.952, "c": 6.155}, "sites": [["Na", "1a", 0, 0, 0], ["Na", "1b", 0, 0, 0.5], ["Mn", "2d", "1/3", "2/3", 0.0311], ["C", "6g", 0.0248, 0.4166, 0.782], ["O", "6g", 0.0214, 0.8306, 0.7582], ["N", "6g", 0.147, 0.4835, 0.8665], ["H", "6g", 0.0718, 0.2706, 0.2579], ["H", "6g", 0.1064, 0.8099, 0.7719], ["S", "6g", 0.1432, 0.678, 0.3369]], "relaxed_in": "r²SCAN+rVV10", "starting_structure": "a measured one from the Crystallography Open Database"}, "values": {"static_permittivity": 6.32, "electronic_permittivity": 3.02, "ionic_permittivity": 3.3, "refractive_index": 1.74, "principal_refractive_indices": [1.603, 1.8, 1.8], "birefringence": 0.197, "reflectance_below_the_gap": 0.072, "electronic_polarisability_Å3_per_formula_unit": 25.3, "static_permittivity_tensor": [[6.64, 0, 0], [0, 6.64, 0], [0, 0, 5.68]], "electronic_permittivity_tensor": [[3.24, 0, 0], [0, 3.24, 0], [0, 0, 2.57]], "born_charges_e": [{"site": "Na1", "mean": 1.03, "tensor": [[1.04, 0.04, 0], [-0.04, 1.04, 0], [0, 0, 1.01]]}, {"site": "Na2", "mean": 1.09, "tensor": [[1.1, 0.06, 0], [-0.06, 1.1, 0], [0, 0, 1.07]]}, {"site": "Mn", "mean": 2.7, "tensor": [[3.02, 0.24, 0], [-0.24, 3.02, 0], [0, 0, 2.05]]}, {"site": "C", "mean": 0.99, "tensor": [[1.92, 1.42, 1.39], [1.22, 0.73, 0.79], [0.61, 0.29, 0.32]]}, {"site": "O", "mean": -0.99, "tensor": [[-1.16, -0.39, -0.08], [-0.32, -0.89, -0.12], [0.09, -0.01, -0.92]]}, {"site": "N", "mean": -1.42, "tensor": [[-2.13, -1.07, -1.03], [-0.76, -1.29, -0.64], [-0.34, -0.33, -0.85]]}, {"site": "H1", "mean": 0.55, "tensor": [[0.72, 0.5, 0.13], [0.32, 0.57, 0.08], [-0.07, -0.07, 0.37]]}, {"site": "H2", "mean": 0.49, "tensor": [[0.67, 0.12, 0.06], [0.3, 0.33, 0.11], [0, 0.07, 0.49]]}, {"site": "S", "mean": -0.88, "tensor": [[-1.37, -0.54, -0.34], [-0.54, -0.83, -0.27], [-0.15, -0.18, -0.43]]}], "infrared_active_frequencies_cm-1": [56, 67, 78, 86, 92, 114, 118, 145, 157, 172, 175, 182, 186, 193, 213, 238, 241, 243, 289, 318, 401, 426, 461, 464, 474, 475, 491, 519, 551, 572, 821, 822, 1621, 1633, 2103, 2139, 3547, 3547, 3695, 3697], "permittivity_that_each_adds": [0.18, 0.32, 0.14, 0.31, 0.02, 0.01, 0.17, 0.13, 0.27, 0.06, 0.01, 0.01, 0.36, 0.01, 0.02, 0.08, 0.03, 0.39, 0.0, 0.0, 0.25, 0.04, 0.08, 0.02, 0.06, 0.06, 0.01, 0.14, 0.01, 0.0, 0.0, 0.0, 0.01, 0.0, 0.06, 0.0, 0.0, 0.01, 0.0, 0.01], "other_optical_frequencies_cm-1": [72, 77, 93, 102, 117, 138, 143, 150, 158, 165, 168, 172, 176, 191, 219, 240, 247, 251, 402, 421, 449, 464, 468, 483, 496, 508, 562, 568, 823, 826, 1625, 1631, 2101, 2102, 3546, 3561, 3698, 3699], "highest_polar_longitudinal_frequency_cm-1": 3707}, "ground_state": {"method": "r²SCAN+rVV10", "program": "dft", "energy_above_hull_meV_per_atom": 151, "magnetic_order": "antiferromagnetic"}, "notes_on_the_results": {"notes": ["Of the 3.30 that the ions add to the mean permittivity, 0.39 comes from the vibration at 243 cm⁻¹ (kinetic energy 41% Mn, 23% N, 22% S and 11% C), 0.36 from that at 186 cm⁻¹ (63% O, 17% S and 15% H) and 0.32 from that at 67 cm⁻¹ (42% Na and 42% O). The lowest vibration that adds 0.1 or more is at 56 cm⁻¹ (45% O and 24% Na), and adds 0.18. The polar vibrations' mean frequency, weighted by what each adds and taken over inverse squares, is 114 cm⁻¹.", "The lowest optical vibration's kinetic energy is 45% O and 24% Na, and the highest one's 94% H.", "The structure's symmetry forbids piezoelectricity.", "For comparison, the crystal was relaxed again and calculated wholly in PBEsol, with a U of 3.9 eV on Mn, without dispersion forces. Its volume there is 4.8% larger. Its gap on the k-mesh is then 3.52 eV. That gives a mean electronic permittivity of 3.14 and a static one of 6.32, with the lowest vibration at 44 cm⁻¹. That relaxation, and any run in PBEsol with phonons or Berry phases, count in this record's times, but not in its values.", "The remaining notes are on the crystal's structure and ground state.", "Its volume ends 6% smaller than in the measured structure from which it began. The calculation leaves out thermal and zero-point expansion."]}, "run_times": {"this_property": ["r²SCAN+rVV10 finite-difference Γ-point phonons with their ground state (40 atoms, 36 k-points, spin-polarised): 20 min on 16 vCPUs (AMD EPYC).", "r²SCAN+rVV10 single point with Berry-phase polarisation, 41 runs (40 atoms, 45 k-points, spin-polarised): 17 to 77 s each on 16 vCPUs, summing to 19 min.", "HSE06 single point (40 atoms, 9 k-points, spin-polarised): 44 s on 16 vCPUs (AMD EPYC).", "HSE06 DFPT permittivity and Born charges with their ground state (40 atoms, 9 k-points, further k-points of its own for the field's response, spin-polarised): 11 min on 32 vCPUs (AMD EPYC).", "PBEsol+U single point (40 atoms, 24 k-points, spin-polarised): 18 s on 4 vCPUs (Intel Xeon).", "PBEsol+U relaxation, 2 runs (40 atoms, spin-polarised): 26 s (72 k-points, 2 steps) and 30 s (24 k-points, 10 steps) on 16 vCPUs (AMD EPYC).", "PBEsol+U single point with band energies, 2 runs (40 atoms, 72 k-points, spin-polarised): 21 s (bands at 3 k-points) and 37 s (bands at 30 k-points) on 16 vCPUs (AMD EPYC).", "PBEsol+U DFPT Γ-point phonons, permittivity and Born charges with their ground state (40 atoms, 24 k-points, further k-points of its own for the field's response, spin-polarised): 2.3 min on 16 vCPUs (AMD EPYC).", "Together these used 17 vCPU-hours."]}}